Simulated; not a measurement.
{"formula": "Zr2Rh5InB2", "space_group": "P4/mbm", "property": "optical response and colour of a metal", "method": {"name": "r²SCAN", "program": "dft", "known_error": "In our tests on 21 metals, its reflectance near 633 nm missed the measured one by 4 percentage points in the median, but by 19 to 28 in copper, TiN and AuAl₂, and in an earlier test by 38 in VN."}, "notes": ["The spectrum is that of independent particles, without local fields or spin–orbit coupling. The free electrons' damping isn't calculated, but taken as 0.1 eV. The transitions between bands are smeared by 0.1 eV, and their lifetimes, which would smooth peaks and dips, are left out.", "A reflectance is a flat surface's at normal incidence, and the colour is that of its mirror reflection in daylight. They and ε are means over polarisations. The film is free-standing and has that mean ε, and the sunlight is AM1.5G. The sphere is far smaller than the wavelength, and a value for a range is a mean over photon energy.", "The lowest plasmon is taken as the first energy at which ε₁ rises through zero with an ε₂ under 2, or under 5 if that zero is sharp. The strongest peak of energy loss can lie far higher. Over 8 eV ε₁ often grazes zero, so the plasmon can be many eV wide, and another zero could have counted. Its energy hasn't been tested against measurement."], "values": {"unscreened_plasma_energy_of_free_electrons_eV": 3.96, "least_unscreened_plasma_energy_over_polarisations_eV": 1.92, "polarisation_of_plasmon_and_onset": "along c", "lowest_plasmon_eV": 13.46, "interband_onset_eV": null, "reflectance_percent": {"450 nm": 47, "550 nm": 48, "633 nm": 54, "650 nm": 55}, "permittivity_at_633_nm": {"ε1": 1.8, "ε2": 22}, "interband_ε2": {"0.5 eV": 29, "0.75 eV": 22, "1 eV": 22, "1.25 eV": 24, "1.5 eV": 27, "2 eV": 21, "3 eV": 16, "5 eV": 13}, "colour_CIELAB": {"L*": 76, "a*": 5, "b*": 3, "C*": 6}, "sunlight_absorbed_by_an_opaque_piece_percent": 46, "daylight_through_a_10_nm_film_percent": 26, "width_of_hyperbolic_range_eV": 0.0, "absorption_of_a_small_sphere_in_water_um2_per_um3": {"400 to 700 nm": 13, "700 to 1350 nm": 4.5}, "mean_interband_ε2_from_800_to_2500_nm": 24}, "structure": {"cell": {"a": 9.333, "c": 3.23}, "sites": [["Zr", "4g", 0.1754, 0.6754, 0], ["Rh", "2c", 0, 0.5, 0.5], ["Rh", "8j", 0.0715, 0.2241, 0.5], ["In", "2a", 0, 0, 0], ["B", "4g", 0.378, 0.878, 0]], "relaxed_in": "r²SCAN", "starting_structure": "a calculated one from the Alexandria database"}, "ground_state": {"method": "r²SCAN", "program": "dft", "energy_above_hull_meV_per_atom": 30, "magnetic_order": "none"}, "notes_on_the_results": {"notes": ["The free electrons' plasma energy is 3.96 eV (1.9 across c and 6.3 along c). The plasmon is given for light polarised along c, where the crystal conducts best. That polarisation's ε₁ first rises through zero at 1.57 eV, but with an ε₂ of 19 that is too damped to count as a plasmon. The lowest zero that is sharp, or has little loss, is the plasmon at 13.46 eV.", "Up to 8 eV, the mean ε₂ of the transitions between bands has a local peak of 27 at 1.5 eV. For light polarised along c, the ε₂ of the transitions between bands is already over 1 at 0.3 eV, the lowest energy that is looked at, so no onset is given. A clear window, in which it stays under 1 just above the plasmon, is looked for only where the plasmon lies under 5 eV.", "At 633 nm, by axis, ε is 4.2 + 23i across c and −3.1 + 21i along c. Depending on the polarisation, it reflects 53% across c and 57% along c, a contrast of 4 points.", "The absorption of a small sphere of it in water has no strong, clear peak between 0.5 and 5 eV, but rises to 40 μm² per μm³ by 5 eV. The sphere's plasmon needs ε₁ near −3.5 and a small ε₂.", "From 0.3 eV, the lowest energy that is looked at, to 1.56 eV, ε₁ is negative for one polarisation and positive for another, and that is the widest of several such stretches. But to count as hyperbolic it has to be larger in size than ε₂ in both, and no such range is 0.05 eV wide. Within that stretch it comes nearest at 0.76 eV, where ε is 22 + 28i across c and −48 + 21i along c."]}, "run_times": {"this_property": ["r²SCAN single point with independent-particle optics (20 atoms, 224 k-points, 112-point k-mesh for the optics, 291 bands, k·p interpolation between the k-points): 6.5 min on 4 vCPUs (Intel Xeon)."]}}